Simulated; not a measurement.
{"formula": "Ca2HfPt4Ga3", "space_group": "P-4m2", "property": "Bader charges", "method": {"name": "r²SCAN, with Bader's analysis of the density", "program": "our DFT code", "known_error": "In our tests on over 100 crystals, our DFT code's and VASP's mean charges of an element differed by 0.01 e in the median, and by about 0.3 e at most, in perchlorates, where our DFT code's match a calculation with all the electrons."}, "notes": ["Sites are numbered by element in the order of the structure's list, and are given only where an element's atoms differ by 0.05 e or more.", "A Bader charge is not an oxidation state: in a salt it's usually smaller, and in an alloy it also counts how the atoms share the space.", "Our own script averages the atoms' charges, and gives any maximum of the density on a bond between two like atoms of a non-metal or metalloid to those atoms.", "Electrons between the atoms, as in an electride, count as an atom's unless the density has a maximum there.", "The values leave out spin–orbit coupling."], "structure": {"cell": {"a": 4.151, "c": 11.191}, "sites": [["Ca", "2g", 0, 0.5, 0.2646], ["Hf", "1a", 0, 0, 0], ["Pt", "1c", 0.5, 0.5, 0.5], ["Pt", "1d", 0, 0, 0.5], ["Pt", "2g", 0, 0.5, 0.8524], ["Ga", "1b", 0.5, 0.5, 0], ["Ga", "2g", 0, 0.5, 0.6294]], "relaxed_in": "r²SCAN", "starting_structure": "a calculated one from the Alexandria database"}, "values": {"mean_charges_e": {"Ca": 1.44, "Hf": 1.67, "Pt": -1.37, "Ga": 0.31}, "charges_of_unlike_sites_e": {"Pt1": -0.91, "Pt2": -0.93, "Pt3": -1.83, "Ga1": 0.13, "Ga2": 0.4}, "mean_basin_volumes_Å3": {"Ca": 13.6, "Hf": 14.8, "Pt": 26.2, "Ga": 15.4}}, "ground_state": {"method": "r²SCAN", "program": "our DFT code", "energy_above_hull_meV_per_atom": 48, "magnetic_order": "none"}, "run_times": {"this_property": ["Our DFT code, r²SCAN single point with Bader charges (10 atoms, 432 k-points): 48 s on 4 vCPUs (AMD EPYC)."]}}